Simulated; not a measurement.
{"formula": "La3BeAlS7", "space_group": "P6_3", "property": "point defect", "of": {"defect": "Al on Be's site"}, "method": {"name": "DD-RSH-CAM supercell at one k-point, with the atoms held where r²SCAN left them after a search in PBEsol, and corrected for its size", "program": "VASP 6.6.1, with our DFT code for the band gap and the permittivities, and pydefect 0.10.1 for the correction"}, "notes": ["Charges from +1 to −1 were calculated, in a supercell of 48 atoms whose images lie 10.2 Å apart. There, at one mean-value k-point, away from Γ, VASP relaxed ten defect structures with PBEsol, and then, with r²SCAN, the best at each charge that the defect held. A relaxation stops, often at its first step in the second functional, once it is predicted to gain under 4 meV more in the first or 8 meV in the second, and that gain is counted. One that runs out of steps may have up to 50 meV left. The size correction (after Kumagai and Oba) uses a static permittivity of 16.6 to 19.7 by axis.", "Only the nearest neighbours are listed, so longer bonds may be left out.", "A shallow level's depth isn't the hybrid's own, since the model takes its mass and permittivity from the study in r²SCAN.", "The remaining notes are on the crystal's structure and ground state.", "The gap in r²SCAN is typically 20 to 30% too narrow, by our tests."], "caution": "Some of these results are doubtful; see the notes after them.", "values": {"host_band_gap_eV": 3.33, "stable_charges": [1, 0], "transition_levels": [{"charges": "+1/0", "above_valence_band_eV": 3.28, "below_conduction_band_eV": 0.05, "kind": "shallow donor"}]}, "structure": {"cell": {"a": 10.198, "c": 5.989}, "sites": [["La", "6c", 0.1411, 0.3916, 0], ["Be", "2b", "1/3", "2/3", 0.4126], ["Al", "2a", 0, 0, 0.2956], ["S", "2b", "1/3", "2/3", 0.7633], ["S", "6c", 0.0785, 0.2153, 0.5527], ["S", "6c", 0.1125, 0.5925, 0.2845]], "relaxed_in": "r²SCAN", "starting_structure": "a calculated one from the Materials Project"}, "ground_state": {"method": "r²SCAN", "program": "our DFT code", "energy_above_hull_meV_per_atom": 66, "magnetic_order": "none"}, "notes_on_the_results": {"notes": ["VASP then ran DD-RSH-CAM on two of the defect's structures and on the perfect cell, with the atoms held. Those are the states that were stable in r²SCAN or might become so, and the hybrid hasn't tested any other charge. The valence-band top is the perfect cell's highest level, moved by r²SCAN's step from its k-point to the true top, and the gap of 3.3 eV is DD-RSH-CAM's by our DFT code. DD-RSH-CAM's share of exact exchange falls from 100% at short range to 16% at long range, which is the inverse of the crystal's electronic permittivity, and is half way between at 0.4 Å.", "As the Fermi level rises through the gap, the defect's charge goes from +1 to 0. (+1/0) is shallow: no deeper state of its electron was found, and a hydrogen-like model with a calculated band mass of 1.1 free-electron masses binds it by roughly 0.047 eV. No negative state was found to be stable in the gap.", "Counting from the valence-band top, the study from r²SCAN's energies, in HSE06's gap of 3.0 eV, has (+1/0) shallow, about 0.047 eV from the conduction-band bottom by a hydrogen-like model.", "At a charge of +1, it has 4 S at 2.20 to 2.23 Å, where Be had 4 S at 2.10 to 2.13 Å.", "In DD-RSH-CAM some of the charge is in a band at a charge of 0, so that state is left out.", "Much of the conduction-band bottom lies on La, whose 4f levels r²SCAN misplaces, so the defect's levels are less sure than usual. At a charge of −1 the extra electrons spread widely from each of the search's usual starting structures that settled in PBEsol, whose conduction band lies too low. So four distorted starting structures were relaxed again at a k-point where that band lies 0.11 eV higher. None gave a settled structure with those electrons localised in the gap. A DX centre isn't ruled out.", "These further numbers aren't settled. A state at a charge of 0 isn't counted, since some of the charge is in a band. If it is counted, then by DD-RSH-CAM's own states, at +1 and 0, (+1/0) lies 0.24 eV below the conduction-band bottom. The energy of so spread an electron depends on the cell. At its one k-point, the perfect crystal's lowest empty level lies 0.17 eV above the conduction-band bottom, and the electron gains up to 0.29 eV by exchange with itself.", "The remaining notes are on the crystal's structure and ground state.", "The crystal lies 66 meV per atom above another structure of this formula, one from the Materials Project in space group P6_3 too but with its atoms arranged differently."], "on_the_method": {"known_error": "This sort of defect wasn't checked systematically, but donors' levels deeper than 0.1 eV were 0.4 eV from measured ones on average, and anion vacancies' 0.2 eV."}}, "run_times": {"this_property": ["Our DFT code, r²SCAN DFPT permittivity and Born charges with their ground state (24 atoms, 45 k-points, further k-points of its own for the field's response): 23 s on 16 vCPUs (AMD EPYC).", "Our DFT code, RPA@r²SCAN dielectric matrix at one q-point with its ground state (24 atoms, 2 k-points, 2,250 empty bands, 100 eV screening cutoff): 2.0 min on 16 vCPUs (Intel Xeon).", "Our DFT code, DD-RSH-CAM single point (24 atoms, 36 k-points): 75 s on 32 vCPUs (AMD EPYC).", "Our DFT code, DD-RSH-CAM's screened stand-in single point with band energies (24 atoms, 36 k-points, bands at 2 k-points): 99 s on 32 vCPUs (AMD EPYC).", "Our DFT code, r²SCAN single point (24 atoms, 36 k-points): 31 s on 4 vCPUs (Intel Xeon).", "Our DFT code, HSE06 single point with band energies (24 atoms, 36 k-points, bands at 2 k-points): 1.7 min on 32 vCPUs (AMD EPYC).", "Our DFT code, r²SCAN single point with band energies (24 atoms, 45 k-points, bands at 4 k-points): 39 s on 4 vCPUs (Intel Xeon).", "Our DFT code, r²SCAN DFPT Γ-point phonons, permittivity and Born charges with their ground state (24 atoms, 45 k-points, further k-points of its own for the field's response): 2.8 min on 16 vCPUs (Intel Xeon).", "pydefect, finite-size charge corrections, 11 runs: 2 s each on 4 vCPUs, summing to 22 s.", "Its runs, timed or not, include those on the perfect crystal, and the semilocal search for the defect's structures."]}}